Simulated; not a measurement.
{"formula": "Sr2MgIr4Sn3", "space_group": "P-4m2", "property": "relaxed structure and formation energy", "method": {"name": "r²SCAN", "program": "our DFT code", "known_error": "On alloys and other crystals with few anions or none in our tests, it missed measured formation enthalpies by 0.05 eV per atom and volumes by 1.5% on average. Its competing phases and elements may have used any of our builds. Put on one zero, their energies agreed within 0.13 meV per atom in nine of ten, but about one magnetic run in fifty ended in another state."}, "notes": ["A learned potential took the relaxation's first steps, and DFT finished it. No distortion of lower symmetry was looked for, except any that an order of spins or orbitals brings, so the crystal may be unstable against one.", "The values with spin–orbit coupling rest on a further run, with no atom moved. All the others leave it out. In our tests on six compounds, our DFT code and VASP differed by 0.01 eV per atom on average in the coupling's effect on the formation energy.", "The hull is built from a list of measured and predicted phases of these elements, in the same method. Most of those were relaxed by a learned potential and then loosely by DFT, which in a few left the potential's cell as it was.", "In our tests the cohesive energies of 22 transition metals missed by 0.4 eV per atom on average, and a compound carries its elements' errors in proportion.", "The states at the Fermi level are averaged over about 0.1 eV.", "A label such as Ir1 counts that element's sites, in the structure's order.", "The formation energy is relative to fcc Sr (ferromagnetic in r²SCAN, unlike the real metal; the moments lower that metal by about 8 meV per Sr atom), hcp Mg, fcc Ir and grey Sn.", "Our list of phases has no other structure of this formula, so none was compared.", "r²SCAN puts grey tin, the reference for Sn, about 0.1 eV per atom too far below white tin, the metal (against the real difference in Mehl et al., arXiv:2010.07168). So a metal's formation energy can be about 0.1 eV too high for each Sn atom, as our fit to measured intermetallics also finds, with a wide scatter. That changes its energy above the hull only where elemental Sn is a competing phase."], "values": {"formation_energy_eV_per_atom": -0.515, "energy_above_hull_meV_per_atom": 25, "cohesive_energy_eV_per_atom": 4.87, "band_gap_eV": 0.0, "states_at_fermi_level_per_eV_per_atom": 0.38, "unenhanced_sommerfeld_coefficient_mJ_per_K2_per_mol_of_atoms": 0.89, "density_g_per_cm3": 10.1, "volume_Å3_per_atom": 21.77, "magnetic_order": "none", "formation_energy_with_spin_orbit_eV_per_atom": -0.49, "band_gap_with_spin_orbit_eV": 0.0, "states_at_fermi_level_with_spin_orbit_per_eV_per_atom": 0.4, "dimensions_of_bonding": 3, "is_polar": false, "nearest_neighbours_Å": {"Ir–Sn": 2.63, "Mg–Ir": 2.67, "Sr–Ir": 3.39}, "neighbours": {"Sr": "8 Ir (4 at 3.39 and 4 at 3.53 Å), 6 Sn (4 at 3.39 and 2 at 3.58 Å) and 2 Mg at 3.58 Å [1 more Sn at 4.19 Å]", "Mg": "4 Ir at 2.67 Å, 4 Sn at 3.12 Å and 4 Sr at 3.58 Å [distorted cuboctahedron]", "Ir1 and Ir2": "4 Sn at 2.63 Å, 4 Ir at 3.12 Å and 4 Sr at 3.53 Å", "Ir3": "3 Sn (1 at 2.65 and 2 at 2.67 Å), 2 Mg at 2.67 Å and 4 Sr at 3.39 Å", "Sn1": "4 Ir at 2.67 Å, 4 Mg at 3.12 Å and 4 Sr at 3.58 Å [distorted cuboctahedron]", "Sn2": "5 Ir (4 at 2.63 and 1 at 2.65 Å) and 4 Sr at 3.39 Å"}, "lowest_mixture_of_other_formulas": [{"formula": "Sr3Ir4Sn4", "space_group": "I-43m", "share_of_atoms": 0.688, "formation_energy_eV_per_atom": -0.583, "structure_is_from": "the Materials Project"}, {"formula": "Mg2Ir3Sn", "space_group": "P-3m1", "share_of_atoms": 0.225, "formation_energy_eV_per_atom": -0.427, "structure_is_by_analogy": true}, {"formula": "Mg2Ir3", "space_group": "C2/m", "share_of_atoms": 0.062, "formation_energy_eV_per_atom": -0.377, "structure_is_from": "the Materials Project"}, {"formula": "SrSn", "space_group": "Cmcm", "share_of_atoms": 0.025, "formation_energy_eV_per_atom": -0.795, "structure_is_from": "the Materials Project"}], "energy_above_that_mixture_meV_per_atom": 25}, "structure": {"cell": {"a": 4.417, "c": 11.161}, "sites": [["Sr", "2g", 0, 0.5, 0.2528], ["Mg", "1a", 0, 0, 0], ["Ir", "1c", 0.5, 0.5, 0.5], ["Ir", "1d", 0, 0, 0.5], ["Ir", "2g", 0, 0.5, 0.8651], ["Sn", "1b", 0.5, 0.5, 0], ["Sn", "2g", 0, 0.5, 0.6279]], "relaxed_in": "r²SCAN", "before_relaxation": {"source": "a calculated one from the Alexandria database", "space_group": "P-4m2", "cell": {"a": 4.454, "c": 11.22}, "sites": [["Sr", "2g", 0, 0.5, 0.2522], ["Mg", "1a", 0, 0, 0], ["Ir", "1c", 0.5, 0.5, 0.5], ["Ir", "1d", 0, 0, 0.5], ["Ir", "2g", 0, 0.5, 0.8651], ["Sn", "1b", 0.5, 0.5, 0], ["Sn", "2g", 0, 0.5, 0.6284]]}}, "notes_on_the_results": {"notes": ["No lower state came from starting with parallel or opposed spins."]}, "run_times": {"relaxation_and_ground_state": ["The learned potential PET-MAD, first guess at the structure, which DFT may not use (10 atoms): 16 s on 4 vCPUs (AMD EPYC).", "Our DFT code, r²SCAN single point, 9 runs: from 14 s (10 atoms, 144 k-points, light settings) to 78 s (20 atoms, 72 k-points, spin-polarised, light settings) on 4 vCPUs, summing to 5.1 min.", "Our DFT code, r²SCAN single point, 2 runs (20 atoms, 72 k-points, spin-polarised, light settings): 20 to 21 s each on 16 vCPUs (AMD EPYC).", "Our DFT code, r²SCAN relaxation (10 atoms, 196 k-points, 6 steps): 13 s on 16 vCPUs (AMD EPYC).", "Our DFT code, r²SCAN single point with band energies (10 atoms, 196 k-points, bands at 121 k-points): 17 s on 16 vCPUs (AMD EPYC).", "Our DFT code, r²SCAN single point with density of states (10 atoms, 147 k-points, 1,176-point k-mesh for the density of states): 15 s on 16 vCPUs (AMD EPYC).", "Our DFT code, r²SCAN+SOC single point with density of states (10 atoms, 147 k-points, 1,176-point k-mesh for the density of states): 41 s on 16 vCPUs (AMD EPYC).", "Together these used 55 vCPU-minutes."]}}